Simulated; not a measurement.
{"formula": "ZnInGaO4", "space_group": "R3m", "property": "point defect", "of": {"defect": "interstitial Mg"}, "method": {"name": "r²SCAN supercell at one k-point, searched from several starting structures in PBEsol, corrected for its size, and set against HSE06's band edges, with the energies of the states that are stable or nearly so from a larger supercell of 175 atoms", "program": "VASP 6.6.1, with our DFT code for the band edges and the permittivity, and pydefect 0.10.1 for the correction", "known_error": "This sort of defect wasn't checked systematically, but donors' levels deeper than 0.1 eV were 0.4 eV from measured ones on average, and anion vacancies' 0.6 eV; formation energies were 0.5 eV off for Schottky and Frenkel pairs, nearly all in halides, and a like calculation of neutral oxygen vacancies was 0.8 eV off; those tests had no larger supercell."}, "notes": ["Charges from +2 to 0 were calculated, in a supercell of 63 atoms whose images lie 9.9 Å apart. There, at one mean-value k-point, away from Γ, VASP relaxed 20 defect structures with PBEsol, and then, with r²SCAN, the best at each charge that the defect held. A relaxation stops, often at its first step in the second functional, once it is predicted to gain under 4 meV more in the first or 8 meV in the second, and that gain is counted. One that runs out of steps may have up to 50 meV left. The size correction (after Kumagai and Oba) uses a static permittivity of 9.4 to 13.0 by axis.", "Only its likeliest places were calculated, so a lower one may have been missed. Only the nearest neighbours are listed, so longer bonds may be left out. HSE06 often makes so wide a gap too narrow, by a few tenths of an eV or, in the widest, by over 2 eV, so levels may lie further from one edge or both than is given, and one just inside the true gap may be missed. The edges' error also passes into the formation energies of charged states, and of those with a shallow or localised carrier.", "The remaining notes are on the crystal's structure and ground state.", "The gap of an oxide of Zn, Cd, In or tetravalent Sn in r²SCAN is often half the real one."], "caution": "Some of these results are doubtful; see the notes after them.", "structure": {"cell": {"a": 3.311, "c": 25.764}, "sites": [["Zn", "3a", 0, 0, 0], ["In", "3a", 0, 0, 0.2157], ["Ga", "3a", 0, 0, 0.4316], ["O", "3a", 0, 0, 0.0977], ["O", "3a", 0, 0, 0.3553], ["O", "3a", 0, 0, 0.5074], ["O", "3a", 0, 0, 0.9235]], "relaxed_in": "r²SCAN", "starting_structure": "a calculated one from the Materials Project"}, "values": {"host_band_gap_eV": 3.01, "stable_charges": [2, 1, 0], "further_charges_may_be_stable": true, "transition_levels": [{"charges": "+2/+1", "above_valence_band_eV": 2.9, "below_conduction_band_eV": 0.11, "kind": "shallow donor"}, {"charges": "+1/0", "above_valence_band_eV": 2.98, "below_conduction_band_eV": 0.03, "kind": "shallow donor"}], "formation_energy_with_fermi_level_at_valence_band_top_eV": {"+2": -3.08, "+1": -0.18, "0": 2.8}, "formation_energy_with_fermi_level_in_mid_gap_eV": -0.07, "growth_for_these_energies": {"favours_the_defect": "most", "chemical_potentials_from_elements_at_0_K_eV": {"Mg": -2.88}, "in_equilibrium_with": ["the phases into which the crystal would decompose, in its place", "solid In₂O₃ from the Materials Project", "solid InO from Alexandria", "solid MgO from the Materials Project"]}}, "ground_state": {"method": "r²SCAN", "program": "our DFT code", "energy_above_hull_meV_per_atom": 22, "magnetic_order": "none"}, "notes_on_the_results": {"notes": ["Aligned by the mean electrostatic potential, HSE06's valence-band top lies 0.96 eV below r²SCAN's, and its conduction-band bottom 0.29 eV above r²SCAN's, whose gap is 1.76 eV with the supercell's settings. Unless it is said below, a deep level stays put while those edges move, so its depth changes by that edge's shift.", "With r²SCAN, VASP also relaxed the states that are stable or nearly so in a larger supercell, of 175 atoms whose images lie 12.8 Å apart, and corrected them likewise. That changed their energies by −0.19 eV at +2. The results include those changes, while the structures and any other state's energy are the first cell's. Counting from the valence-band top, the first cell alone gave (+2/+1) shallow, about 0.11 eV from the conduction-band bottom by a hydrogen-like model; (+1/0) shallow, about 0.029 eV from the conduction-band bottom by a hydrogen-like model. A still larger cell might move the formation energy by up to as much again, either way.", "The level (+2/+1) is shallow: no deeper state of its electron was found by a search that began in PBEsol, and a hydrogen-like model with a calculated band mass of 0.23 free-electron masses binds it by roughly 0.11 eV. The level (+1/0) is shallow: no deeper state of its electron was found by a search that began in PBEsol, and a hydrogen-like model with a calculated band mass of 0.23 free-electron masses binds it by roughly 0.029 eV.", "At a charge of +2, it has 6 O at 2.03 to 2.25 Å and 3 Zn at 2.42 Å.", "These energies put the crystal 22 meV per atom above its competing phases of other formulas, which is within the functional's error, so it is taken as level with them, which narrows the chemical potentials' range or fixes them. From its element at 0 K, whatever else that would form, it costs 2.88 eV less.", "No run was made at a negative charge, since the search stops where PBEsol shows no level of the defect's own for more electrons, so such a state isn't ruled out.", "O₂ is taken as no richer than at 1000 K and 1 bar, and all else is at 0 K. With the Fermi level less than 1.54 eV above the valence-band top its energy is below zero, so it would form until it had pushed the Fermi level back.", "The functionals r²SCAN, HSE06 and DD-RSH-CAM agree that this defect can turn positive (a donor level), and that it is stable at a charge of +2, +1 and 0. A level counts here however deep it is, and needn't dope the crystal. Further charges may be stable in each. Of the levels that can be compared, (+2/+1) differs most: r²SCAN, HSE06 and DD-RSH-CAM make it shallow by the same hydrogen-like model, and differ by 2% of the gap. These results aren't independent: each hybrid starts from r²SCAN's structures and spins and tries no other charge, and r²SCAN takes HSE06's band edges.", "Across a series of dopants between the atoms in this crystal, r²SCAN, HSE06 and DD-RSH-CAM agree on the trend of the levels that all three give as values. Among 9 dopants, 10 pairs of those levels have the same charges and lie at least 5% of the gap apart in some functional, and all three put 10 of these pairs in the same order. That leaves out any level that one of them doesn't settle, on which they may agree less. On whether a dopant can turn positive, negative, both or neither anywhere in the gap, they agree for 8 of the 9 whose stable charges all three give."]}, "run_times": {"this_property": ["Our DFT code, r²SCAN single point (7 atoms, 121 k-points): 4 s on 4 vCPUs (AMD EPYC).", "Our DFT code, HSE06 single point with band energies (7 atoms, 121 k-points, bands at 3 k-points): 31 s on 16 vCPUs (AMD EPYC).", "Our DFT code, r²SCAN single point with band energies (7 atoms, 432 k-points, bands at 4 k-points): 5 s on 4 vCPUs (AMD EPYC).", "Our DFT code, r²SCAN DFPT Γ-point phonons, permittivity and Born charges with their ground state (7 atoms, 256 k-points, further k-points of its own for the field's response): 15 s on 16 vCPUs (AMD EPYC).", "pydefect, finite-size charge corrections, 13 runs: 2 to 3 s each on 4 vCPUs (AMD EPYC), summing to 36 s.", "Its runs, timed or not, include those on the perfect crystal, and any on an element, but not those behind its hull of competing phases."]}}